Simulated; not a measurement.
{"formula": "Ba4RhAgZn2", "space_group": "P-6m2", "property": "Bader charges", "method": {"name": "r²SCAN+rVV10, with Bader's analysis of the density", "program": "our DFT code", "known_error": "In our tests on over 100 crystals, our DFT code's and VASP's mean charges of an element differed by 0.01 e in the median, and by about 0.3 e at most, in perchlorates, where our DFT code's match a calculation with all the electrons."}, "notes": ["Sites are numbered by element in the order of the structure's list, and are given only where an element's atoms differ by 0.05 e or more.", "A Bader charge is not an oxidation state: in a salt it's usually smaller, and in an alloy it also counts how the atoms share the space.", "Our own script averages the atoms' charges, and gives any maximum of the density on a bond between two like atoms of a non-metal or metalloid to those atoms.", "Electrons between the atoms, as in an electride, count as an atom's unless the density has a maximum there."], "values": {"mean_charges_e": {"Ba": 0.79, "Rh": -1.35, "Ag": -0.98, "Zn": -0.41}, "charges_of_unlike_sites_e": {"Ba1": 0.68, "Ba2": 0.9, "Zn1": -0.28, "Zn2": -0.54}, "mean_basin_volumes_Å3": {"Ba": 47.8, "Rh": 32.0, "Ag": 30.7, "Zn": 24.3}}, "structure": {"cell": {"a": 4.534, "c": 16.984}, "sites": [["Ba", "2g", 0, 0, 0.3693], ["Ba", "2h", "1/3", "2/3", 0.1206], ["Rh", "1e", "2/3", "1/3", 0], ["Ag", "1f", "2/3", "1/3", 0.5], ["Zn", "1a", 0, 0, 0], ["Zn", "1d", "1/3", "2/3", 0.5]], "relaxed_in": "r²SCAN+rVV10", "starting_structure": "a calculated one from the Open Quantum Materials Database"}, "ground_state": {"method": "r²SCAN+rVV10", "program": "our DFT code", "energy_above_hull_meV_per_atom": 21, "magnetic_order": "none"}, "run_times": {"this_property": ["Our DFT code, r²SCAN+rVV10 single point with Bader charges (8 atoms, 363 k-points): 35 s on 4 vCPUs (AMD EPYC)."]}}